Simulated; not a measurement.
{"formula": "Gd4IrCd", "space_group": "F-43m", "property": "relaxed structure and formation energy", "method": {"name": "r²SCAN", "program": "dft", "known_error": "On alloys and other crystals with few anions or none in our tests, it missed measured formation enthalpies by 0.05 eV per atom and volumes by 1.5% on average. Its competing phases and elements may have used any of our builds. Put on one zero, their energies agreed within 0.13 meV per atom in nine of ten, but about one magnetic run in fifty ended in another state."}, "notes": ["A learned potential took the relaxation's first steps, and DFT finished it. No distortion of lower symmetry was looked for, except any that an order of spins or orbitals brings, so the crystal may be unstable against one.", "The values with spin–orbit coupling rest on a further run, with no atom moved and the spins started along c. All the others leave it out.", "The hull is built from a list of measured and predicted phases of these elements, in the same method. Most of those were relaxed by a learned potential and then loosely by DFT, which in a few left the potential's cell as it was.", "In our tests the cohesive energies of 22 transition metals missed by 0.4 eV per atom on average, and a compound carries its elements' errors in proportion.", "The states at the Fermi level are averaged over about 0.1 eV.", "A label such as Gd1 counts that element's sites, in the structure's order.", "The formation energy is relative to ferromagnetic hcp Gd, fcc Ir and hcp Cd.", "Our list of phases has no other structure of this formula, so none was compared.", "r²SCAN can choose the wrong magnetic order in a metal."], "caution": "Some of these results are doubtful; see the notes after them.", "structure": {"cell": {"a": 13.733}, "sites": [["Gd", "16e", 0.098, 0.098, 0.098], ["Gd", "24f", 0.3115, 0, 0], ["Gd", "24g", 0.5594, 0.25, 0.25], ["Ir", "16e", 0.8911, 0.8911, 0.8911], ["Cd", "16e", 0.3295, 0.3295, 0.3295]], "relaxed_in": "r²SCAN", "before_relaxation": {"source": "a calculated one from the Open Quantum Materials Database", "space_group": "F-43m", "cell": {"a": 13.717}, "sites": [["Gd", "16e", 0.0989, 0.0989, 0.0989], ["Gd", "24f", 0.312, 0, 0], ["Gd", "24g", 0.5599, 0.25, 0.25], ["Ir", "16e", 0.8917, 0.8917, 0.8917], ["Cd", "16e", 0.3306, 0.3306, 0.3306]]}}, "values": {"formation_energy_eV_per_atom": -0.509, "energy_above_hull_meV_per_atom": 0, "cohesive_energy_eV_per_atom": 4.56, "band_gap_eV": 0.0, "states_at_fermi_level_per_eV_per_atom": 0.52, "unenhanced_sommerfeld_coefficient_mJ_per_K2_per_mol_of_atoms": 1.23, "density_g_per_cm3": 9.58, "volume_Å3_per_atom": 26.98, "magnetic_order": "ferrimagnetic", "kind_of_order_is_decided_in_this_method": false, "net_moment_μB_per_formula_unit": 3.72, "formation_energy_with_spin_orbit_eV_per_atom": -0.503, "band_gap_with_spin_orbit_eV": 0.0, "states_at_fermi_level_with_spin_orbit_per_eV_per_atom": 0.54, "dimensions_of_bonding": 3, "is_polar": false, "nearest_neighbours_Å": {"Gd–Ir": 2.82, "Cd–Cd": 3.09, "Gd–Cd": 3.32}, "neighbours": {"Gd1": "3 Ir at 2.85 Å, 3 Cd at 3.48 Å and 9 Gd (3 at 3.50, 3 at 3.66 and 3 at 3.81 Å)", "Gd2": "2 Cd at 3.32 Å, 2 Ir at 3.50 Å and 10 Gd (2 at 3.50, 4 at 3.63 and 4 at 3.66 Å)", "Gd3": "2 Ir at 2.82 Å (152° apart), 2 Cd at 3.51 Å and 10 Gd (4 at 3.63, 2 at 3.66 and 4 at 3.70 Å)", "Ir": "9 Gd (3 at 2.82, 3 at 2.85 and 3 at 3.50 Å)", "Cd": "3 Cd at 3.09 Å and 9 Gd (3 at 3.32, 3 at 3.48 and 3 at 3.51 Å) [icosahedron]"}, "lowest_mixture_of_other_formulas": [{"formula": "Gd5Ir2", "space_group": "C2/c", "share_of_atoms": 0.583, "formation_energy_eV_per_atom": -0.618, "structure_is_by_analogy": true}, {"formula": "Gd4Cd3", "space_group": "I4/mmm", "share_of_atoms": 0.292, "formation_energy_eV_per_atom": -0.324, "structure_is_by_analogy": true}, {"formula": "Gd2Cd", "space_group": "I4/mmm", "share_of_atoms": 0.125, "formation_energy_eV_per_atom": -0.269, "structure_is_from": "Alexandria"}], "energy_above_that_mixture_meV_per_atom": -20}, "notes_on_the_results": {"notes": ["The relaxed crystal is itself among the listed phases, one built by analogy with a form of Tb₄IrCd.", "The magnetic order is undecided, since the lowest states are too close to rank with confidence.", "In its magnetic order, a distortion strains the crystal by up to 0.7% and shifts atoms by up to 0.05 Å, which is averaged out in the structure that is given."]}, "run_times": {"relaxation_and_ground_state": ["The learned potential PET-OMat, first guess at the structure, which DFT may not use (24 atoms): 11 s on 4 vCPUs (AMD EPYC).", "r²SCAN single point (24 atoms, 16 k-points, spin-polarised): 60 s on 4 vCPUs (Intel Xeon).", "r²SCAN single point, 75 runs (spin-polarised): from 18 s to 2.6 min (both of those: 24 atoms, 4×4×4 k-mesh, light settings) on 16 vCPUs, summing to 67 min.", "r²SCAN relaxation, 3 runs (24 atoms, 4×4×4 k-mesh, spin-polarised): from 41 s (4 steps) to 2.1 min (5 steps) on 16 vCPUs (AMD EPYC), summing to 4.0 min.", "r²SCAN single point with band energies (24 atoms, 5×5×5 k-mesh, bands at 60 k-points, spin-polarised): 2.1 min on 16 vCPUs (AMD EPYC).", "r²SCAN single point with density of states (24 atoms, 3×3×3 k-mesh, 6×6×6 k-mesh for the density of states, spin-polarised): 35 s on 16 vCPUs (AMD EPYC).", "r²SCAN+SOC single point with density of states (24 atoms, 3×3×3 k-mesh, 6×6×6 k-mesh for the density of states): 7.3 min on 16 vCPUs (AMD EPYC).", "Together these used 22 vCPU-hours."]}}